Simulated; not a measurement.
{"formula": "GaN", "space_group": "F-43m", "property": "large polarons", "method": {"name": "r²SCAN, by Fröhlich's model and Feynman's solution of it, from the band masses, the Born charges and the vibrations at Γ", "program": "dft", "known_error": "In our tests on six simple semiconductors and halides, the electrons' coupling lay within 20% of the value that follows from measurements in five (listed by Devreese, arXiv:cond-mat/0004497) and was half of it in CuCl (whose measured phonon we took from memory), and holes, edges of d or f bands and compounds of Pb, Bi or Po weren't tested."}, "notes": ["Masses are in electron masses, at the polar phonons' energy from each band edge, and α is the Fröhlich coupling. The model leaves out short-range forces, which can trap a carrier whatever its α.", "The remaining notes are on the crystal's structure and ground state.", "The gap in r²SCAN is typically 20 to 30% too narrow, by our tests."], "values": {"electron_frohlich_coupling": 0.42, "electron_polaron_binding_meV": 38, "electron_polaron_mass_m_e": 0.19, "hole_frohlich_coupling": 0.96, "hole_polaron_binding_meV": 88, "hole_polaron_mass_m_e": 1.2, "mean_longitudinal_polar_phonon_meV": 91}, "structure": {"cell": {"a": 4.498}, "sites": [["Ga", "4a", 0, 0, 0], ["N", "4c", 0.25, 0.25, 0.25]], "relaxed_in": "r²SCAN", "starting_structure": "a calculated one from the Open Quantum Materials Database"}, "ground_state": {"method": "r²SCAN", "program": "dft", "energy_above_hull_meV_per_atom": 7, "magnetic_order": "none"}, "notes_on_the_results": {"notes": ["ε∞ is 5.50 and ε₀ is 9.95, and 1/ε∞ − 1/ε₀, as a mean over directions, is 0.0811. The longitudinal polar modes that screen most lie at about 91 meV.", "Electrons, at Γ: the conductivity mass is 0.18, and α uses ⟨√m⟩² = 0.18. Summed over the polar modes, α is 0.42, and with a mean phonon of 91 meV the length √(ħ/2mω) is 15.3 Å. The polaron is bound by 38.4 meV, and its mass is 0.19.", "Holes, at Γ: the conductivity mass is 1.0, and α uses ⟨√m⟩² = 0.94, over 3 bands. Summed over the polar modes, α is 0.96, and with a mean phonon of 91 meV the length √(ħ/2mω) is 6.7 Å. The polaron is bound by 88.4 meV, and its mass is 1.2. By direction and band, the masses run from about 0.15 to 4.0 or more, so one mass stands for them only roughly.", "The remaining notes are on the crystal's structure and ground state.", "The crystal lies 7 meV per atom above another structure of this formula, one from the Materials Project in space group P6_3mc."]}, "run_times": {"this_property": ["r²SCAN DFPT Γ-point phonons, permittivity and Born charges with their ground state (2 atoms, 9×9×9 k-mesh, 10×10×10 k-mesh for the field's response in a reduced basis): 38 s on 4 vCPUs (AMD EPYC).", "r²SCAN single point with band energies (2 atoms, 7×7×7 k-mesh, bands at 49 k-points): 2 s on 4 vCPUs (AMD EPYC).", "Together these used 2.7 vCPU-minutes."]}}